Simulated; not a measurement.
{"formula": "ZnS", "space_group": "R3m", "property": "point defect", "of": {"defect": "Cu on Zn's site", "site": ["Zn", "3a", 0, 0, 0]}, "method": {"name": "HSE06 supercell at one k-point, with the atoms held where r²SCAN left them after a search in PBEsol, and corrected for its size", "program": "VASP 6.6.1, with our DFT code for the band gap and the permittivities, and pydefect 0.10.1 for the correction", "known_error": "Only two deep acceptors' levels were checked, which were 0.06 and 0.13 eV deeper than measured."}, "notes": ["Where Cu has a partly filled d or f shell, its levels are less sure, since its structures and spins are r²SCAN's, and a hybrid too can misplace such a shell.", "Only the nearest neighbours are listed, so longer bonds may be left out.", "The remaining notes are on the crystal's structure and ground state.", "The gap in r²SCAN is typically 20 to 30% too narrow, by our tests."], "caution": "Some of these results are doubtful; see the notes after them.", "values": {"host_band_gap_eV": 3.42, "stable_charges": [0, -1], "transition_levels": [{"charges": "0/-1", "above_valence_band_eV": 1.08, "below_conduction_band_eV": 2.34}]}, "measured": ["Measured on ZnS (phase not stated): defect level above the valence band 1250 meV (for Cu, acceptor).", "Measured on ZnS (phase not stated): defect level above the valence band 1.15 eV (for Cu, singly charged activator (acceptor), optical).", "Measured on ZnS (phase not stated): defect level above the valence band 1.2 eV (for Cu, acceptor, approximate).", "Measured on ZnS (zinc blende, F-43m): defect level above the valence band 1.2 eV (for Cu, acceptor)."], "structure": {"cell": {"a": 3.807, "c": 46.802}, "sites": [["Zn", "3a", 0, 0, 0], ["Zn", "3a", 0, 0, 0.1334], ["Zn", "3a", 0, 0, 0.2667], ["Zn", "3a", 0, 0, 0.4001], ["Zn", "3a", 0, 0, 0.5335], ["S", "3a", 0, 0, 0.0499], ["S", "3a", 0, 0, 0.1833], ["S", "3a", 0, 0, 0.3166], ["S", "3a", 0, 0, 0.45], ["S", "3a", 0, 0, 0.5834]], "relaxed_in": "r²SCAN", "starting_structure": "a measured one from the Crystallography Open Database"}, "ground_state": {"method": "r²SCAN", "program": "our DFT code", "energy_above_hull_meV_per_atom": 0, "magnetic_order": "none"}, "notes_on_the_results": {"notes": ["Charges from +3 to −3 were calculated, in a supercell of 70 atoms whose images lie 10.1 Å apart. There, at one k-point, VASP relaxed 22 defect structures with PBEsol, and then, with r²SCAN, the best at each charge that the defect held. A relaxation stops, often at its first step in the second functional, once it is predicted to gain under 4 meV more in the first or 8 meV in the second, and that gain is counted. One that runs out of steps may have up to 50 meV left. The size correction (after Kumagai and Oba) uses a static permittivity of 8.3 to 8.7 by axis. Of three sites it is on the one that is lowest at a charge of −1, by 0.01 and 0.02 eV in PBEsol. Its other charges were started only there, and on another site its levels may differ. Of the five sites that Zn has, only three were calculated.", "VASP then ran HSE06 on three of the defect's structures and on the perfect cell, with the atoms held. Those are the states that were stable in r²SCAN or might become so, and the hybrid hasn't tested any other charge. The valence-band top is the perfect cell's highest level, moved by r²SCAN's step from its k-point to the true top, and the gap of 3.4 eV is HSE06's by our DFT code.", "As the Fermi level rises through the gap, the defect's charge goes from 0 to −1. (0/−1) lies 1.08 eV above the valence-band top and 2.34 eV below the conduction-band bottom. No positive state was found to be stable in the gap (though the crossing (+1/0) lies only 0.21 eV inside the valence band).", "Counting from the valence-band top, the study from r²SCAN's energies, in the same gap, has (+1/0) at 0.24 eV; (0/−1) at 1.20 eV. Not all of that study's levels are settled.", "At a charge of −1, it has 4 S at 2.29 Å, where Zn had 4 S at 2.33 Å. At a charge of 0, with one unpaired electron and 58% of the atoms' spin on one Cu, it has 4 S at 2.27 to 2.30 Å, where Zn had 4 S at 2.33 Å.", "HSE06 often makes so wide a gap too narrow, by a few tenths of an eV or, in the widest, by over 2 eV, so levels may lie further from one edge or both than is given, and one just inside the true gap may be missed.", "Another form of this crystal is 2 meV per atom lower, so this one may be unstable to a distortion that this supercell can't hold."]}, "run_times": {"this_property": ["Our DFT code, r²SCAN single point (10 atoms, 64 k-points): 6 s on 4 vCPUs (Intel Xeon).", "Our DFT code, HSE06 single point (10 atoms, 64 k-points): 31 s on 16 vCPUs (Intel Xeon).", "Our DFT code, r²SCAN single point with band energies (10 atoms, 121 k-points, bands at 4 k-points): 17 s on 4 vCPUs (Intel Xeon).", "Our DFT code, r²SCAN DFPT Γ-point phonons, permittivity and Born charges with their ground state (10 atoms, 100 k-points, 240-point k-mesh for the field's response in a reduced basis): 8.2 min on 16 vCPUs (Intel Xeon).", "pydefect, finite-size charge corrections, 25 runs: 2 to 3 s each on 4 vCPUs (AMD EPYC), summing to 58 s.", "Its runs, timed or not, include those on the perfect crystal, and the semilocal search for the defect's structures."]}}